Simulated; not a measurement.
{"formula": "PaMoO5", "space_group": "C2/c", "property": "orbital make-up of the electronic states", "method": {"name": "r²SCAN, with Löwdin's projections of the states", "program": "our DFT code", "known_error": "In our tests on 61 crystals, our DFT code and VASP agreed within 0.05 eV on a centre and 1 point on a share nine times in ten, but another choice of orbitals often changes a share by 10 to 60% of itself, and typically moves a centre by 0.1 eV, or by 0.3 for an early metal's d and 0.7 for a metal's p."}, "notes": ["Our DFT code projects the states on free atoms' orbitals, made orthogonal by Löwdin's method, and our own script averages over energy, so counts and shares are approximate.", "A shell's centre is the mean energy of the middle 80% of its filled states, over all its element's atoms, and its marks are the means around their 10% and 90% points. Its count includes its share of the bonds, so a formally empty shell has one too.", "What a shell has below the lowest energy that is counted, as in the 2s bands of N, O and F, is left out, so its count can be short.", "Energies are from the valence-band top, and states are counted down to −12 eV. A shell may have gaps between its marks, so its centre is a mean and needn't be a level. Weight in a distant band can pull a mark far out, and the centre too.", "In reality the 5f states of Pa are much changed by spin–orbit coupling and by correlation, which are left out, so their figures are only a rough guide.", "The shares of the highest filled and the lowest empty state are means over any states that are degenerate with them. Those within 0.3 eV can differ, since a flatter band nearby can outweigh that state.", "The rest of the states lies in shells that aren't named, such as most elements' outer s, or in no orbital, as between the atoms. Most metals' empty p shells aren't projected on, so their neighbours' counts and shares take in part of that weight.", "The d shell of Pa is wide enough to take in part of the neighbours' states, so its weight in the filled states can be too high.", "The remaining notes are on the crystal's structure and ground state.", "Few compounds of Pa have been made, so a missing competing phase is likelier than usual.", "r²SCAN can choose the wrong magnetic order, or give one to a crystal that really has none."], "caution": "The crystal's structure or ground state is in some doubt; see the notes after the results.", "structure": {"cell": {"a": 8.813, "b": 6.427, "c": 7.574, "beta": 115.43}, "sites": [["Pa", "4e", 0, 0.4536, 0.25], ["Mo", "4a", 0, 0, 0], ["O", "4e", 0, 0.0676, 0.25], ["O", "8f", 0.0122, 0.2977, 0.9687], ["O", "8f", 0.2453, 0.025, 0.626]], "relaxed_in": "r²SCAN", "starting_structure": "a calculated one from the Alexandria database"}, "values": {"filled_shells": {"Pa 6d": {"electrons_per_atom": 1.5, "centre_eV": -5.37, "lower_mark_eV": -7.2, "upper_mark_eV": -3.6}, "Pa 5f": {"electrons_per_atom": 1.5, "centre_eV": -4.0, "lower_mark_eV": -5.8, "upper_mark_eV": -2.2}, "Mo 4d": {"electrons_per_atom": 3.5, "centre_eV": -5.38, "lower_mark_eV": -7.6, "upper_mark_eV": -0.3}, "O 2p": {"electrons_per_atom": 4.7, "centre_eV": -4.58, "lower_mark_eV": -6.9, "upper_mark_eV": -2.9}}, "shares_within_0.3_eV_of_the_valence_band_top_percent": {"Mo 4d": 63, "O 2p": 24, "Pa 5f": 8, "Pa 6d": 3, "the rest": 2}, "shares_within_0.3_eV_of_the_conduction_band_bottom_percent": {"Mo 4d": 58, "O 2p": 18, "Pa 5f": 16, "Pa 6d": 5, "the rest": 2}, "shares_of_the_highest_filled_state_percent": {"Mo 4d": 62, "O 2p": 26, "Pa 5f": 6, "Pa 6d": 3, "the rest": 3}, "shares_of_the_lowest_empty_state_percent": {"Mo 4d": 58, "O 2p": 16, "Pa 5f": 16, "Pa 6d": 9, "the rest": 2}}, "ground_state": {"method": "r²SCAN", "program": "our DFT code", "energy_above_hull_meV_per_atom": 57, "magnetic_order": "antiferromagnetic"}, "notes_on_the_results": {"notes": ["The remaining notes are on the crystal's structure and ground state.", "The crystal lies 57 meV per atom above another structure of this formula, one built by analogy with a form of UNbO₅, in space group Pcca.", "In its magnetic order, a distortion shifts atoms by up to 0.05 Å, which is averaged out in the structure that is given.", "Without a U, the gap in r²SCAN of a compound with moments on an open d shell can be several times too narrow."]}, "run_times": {"this_property": ["Our DFT code, r²SCAN single point with density of states (28 atoms, 100 k-points, 700-point k-mesh for the density of states, spin-polarised): 7.7 min on 16 vCPUs (Intel Xeon)."]}}